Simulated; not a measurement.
{"formula": "LaMgCoGa2", "space_group": "P4/mmm", "property": "magnetic ground state among collinear orders", "method": {"name": "r²SCAN", "program": "dft", "known_error": "On metals of V to Ni other than oxides and halides in our tests, it told rightly whether a magnet has a net moment or is an antiferromagnet in 82 of 96, made strong magnets' net moments 14% too large on average, and gave moments to 13 of 22 that have no magnetic order. Its competing phases and elements may have used any of our builds. Put on one zero, their energies agreed within 0.13 meV per atom in nine of ten, but about one magnetic run in fifty ended in another state."}, "notes": ["The moments are spins alone, and a site's is that within a sphere whose radius is about 0.4 of its atom's shortest bond.", "r²SCAN puts the magnetic metals Cr, Fe and Co too low in energy beside many of their compounds, so one that has been made can seem unstable, most of all where that element is among its competing phases.", "Plain r²SCAN's moments in the antiferromagnetic metals that we tested were about right where the measured ones are large, but 1 to 2 μB too high where those are about 2 μB or less. Plain r²SCAN also gives moments, small or large, to many metals that have no magnetic order."], "caution": "Some of these results are doubtful; see the notes after them.", "values": {"magnetic_order": "antiferromagnetic", "kind_of_order_is_decided_in_this_method": true, "net_moment_μB_per_formula_unit": 0.0, "site_moments_μB": {"Co": [0.93, -0.93]}, "list_of_orders": [{"order": "the ground state's order (spins opposed in none of the Co–Co pairs at 4.59 Å and all at 4.71 Å)", "energy_meV_per_magnetic_atom": -43}, {"order": "spins opposed in half of the Co–Co pairs at 4.59 Å and none at 4.71 Å (0.6 μB on Co)", "energy_meV_per_magnetic_atom": -9.7}, {"order": "no moments", "energy_meV_per_magnetic_atom": 0}]}, "structure": {"cell": {"a": 4.605, "c": 4.724}, "sites": [["La", "1a", 0, 0, 0], ["Mg", "1c", 0.5, 0.5, 0], ["Co", "1d", 0.5, 0.5, 0.5], ["Ga", "2e", 0, 0.5, 0.5]], "relaxed_in": "r²SCAN", "starting_structure": "a calculated one from the Alexandria database"}, "ground_state": {"method": "r²SCAN", "program": "dft", "energy_above_hull_meV_per_atom": 147}, "notes_on_the_results": {"notes": ["By their coarse meshes of k-points, the list's energies can be several meV off.", "Spins are parallel out to 4.61 Å, and opposed in all of the Co–Co pairs at 4.72 Å and in none at 6.51 Å. The spins form alternating (001) layers, 4.7 Å apart. Only some starts reach its moments, and DFT often gives such a metal moments that the real one lacks, so this one's may not be real.", "This is the lowest state found from nine collinear starts. The list's distances and energies, per Co, are from rougher runs with fewer k-points, on the structure relaxed from parallel spins. With the two compared states relaxed and with the full k-points, this state lies 46 meV per Co below the state without moments."]}}